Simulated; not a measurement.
{"formula": "Sr2NbO3N", "space_group": "Cmcm", "property": "electric field gradients and quadrupole couplings", "method": {"name": "r²SCAN", "program": "dft", "known_error": "In our tests on 74 crystals, 83 quadrupole couplings of various elements lay typically 10% from the measured ones, and within 25% four times in five, though small ones can be far off."}, "notes": ["The gradients are for atoms at rest. Vzz is the tensor's principal value of largest size. A coupling is the size of eQVzz/h, for the isotope's tabulated quadrupole moment Q (Stone, IAEA, INDC(NDS)-0833, 2021). A site's number counts its element's sites in the structure's order."], "caution": "Some of these results are doubtful; see the notes after them.", "values": {"sites": {"Sr": {"Vzz_1e21_V_per_m2": -5.82, "asymmetry": 0.25, "isotope": "87Sr", "quadrupole_coupling_size_MHz": 42.9, "highest_NQR_line_MHz": 7.12}, "Nb": {"Vzz_1e21_V_per_m2": 2.17, "asymmetry": 0.05, "Vzz_axis": "along a (towards a neighbouring O)", "isotope": "93Nb", "quadrupole_coupling_size_MHz": 16.8, "highest_NQR_line_MHz": 2.8}, "O1": {"Vzz_1e21_V_per_m2": -1.62, "asymmetry": 0.84, "isotope": "17O", "quadrupole_coupling_size_MHz": 1.0, "highest_NQR_line_MHz": 0.273}, "O2": {"Vzz_1e21_V_per_m2": 0.78, "asymmetry": 0.97, "isotope": "17O", "quadrupole_coupling_size_MHz": 0.483, "highest_NQR_line_MHz": 0.129}, "N": {"Vzz_1e21_V_per_m2": -3.37, "asymmetry": 0.07, "isotope": "14N", "quadrupole_coupling_size_MHz": 1.66, "highest_NQR_line_MHz": 1.28}}}, "structure": {"cell": {"a": 12.493, "b": 5.794, "c": 5.724}, "sites": [["Sr", "8g", 0.144, 0.2265, 0.25], ["Nb", "4c", 0, 0.7305, 0.25], ["O", "4a", 0, 0, 0], ["O", "8g", 0.1609, 0.7747, 0.25], ["N", "4b", 0, 0.5, 0]], "relaxed_in": "r²SCAN", "starting_structure": "a calculated one from the Open Quantum Materials Database"}, "ground_state": {"method": "r²SCAN", "program": "dft", "energy_above_hull_meV_per_atom": 0, "magnetic_order": "none"}, "notes_on_the_results": {"notes": ["By Löwdin's projections, Nb's d orbitals hold 3.23 electrons, and dxy + dx²−y² − (dxz + dyz)/2 − dz² is +0.10, with z along the axis of Vzz. These counts move charge from anions to cations, so they compare only between sites with like neighbours, and to about 0.03 electron. A positive imbalance makes Vzz more positive, but uneven p orbitals, which aren't counted, often outweigh it.", "Where the asymmetry is near 1, Vzz's sign and axis say little.", "The remaining notes are on the crystal's structure and ground state.", "At its size, the gap in r²SCAN is typically 20 to 40% too narrow, by our tests, and can be under half the real one."]}, "run_times": {"this_property": ["r²SCAN single point with electric field gradients (14 atoms, 200 k-points): 12 s on 4 vCPUs (AMD EPYC).", "r²SCAN single point (14 atoms, 200 k-points): 23 s on 4 vCPUs (AMD EPYC).", "Together these used 2.3 vCPU-minutes."]}}